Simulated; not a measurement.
{"formula": "PrRh3B", "space_group": "Pm-3m", "property": "surface energy and work function", "of": {"face": "(1 0 0)", "terminations": ["Rh2B, with PrRh at 2.12 Å beneath it as cut", "PrRh, with Rh2B at 2.12 Å beneath it as cut"]}, "method": {"name": "r²SCAN on a slab", "program": "our DFT code", "known_error": "In our r²SCAN tests on four faces of Fe and Ni, work functions were 0.25 to 1.0 eV too low, and Fe's mean surface energy matched measurement; other magnets' are untested."}, "notes": ["The slab was started in the crystal's magnetic order, and no other was tried at the face.", "The surface stress is rough: in our test on one face of a metal, it went from 0.8 to 1.9 N/m with the mesh and the thickness.", "The cut breaks 22.2 Pr–Rh (3.00 Å), 22.2 Rh–Rh (3.00 Å) and 5.5 Rh–B (2.12 Å) bonds per nm², for the two new faces together.", "The slab's two sides differ, so its energy and stress are their means, and any pair of numbers is in the order of the terminations.", "The slab is bare and stoichiometric. A learned potential (PET-OMat) chose its cut and starting positions, from which r²SCAN relaxed it, with its middle held. A reconstruction may have been missed, and no other thickness was tried.", "The remaining notes are on the crystal's structure and ground state.", "Pr is calculated as trivalent, with its 4f electrons held in the core, so their moment and levels are left out. Its PAW file is pslibrary's, regenerated with an added f projector that was set by agreement with VASP."], "caution": "The crystal's structure or ground state is in some doubt; see the notes after the results.", "values": {"mean_surface_energy_J_per_m2": 2.01, "work_function_eV": [5.25, 3.34], "mean_tensile_surface_stress_averaged_over_directions_N_per_m": 1.9, "outer_atoms_move_out_from_slab_middle_A": [{"Rh": -0.09, "B": 0.01}, {"Pr": 0.02, "Rh": -0.14}]}, "structure": {"cell": {"a": 4.246}, "sites": [["Pr", "1a", 0, 0, 0], ["Rh", "3c", 0, 0.5, 0.5], ["B", "1b", 0.5, 0.5, 0.5]], "relaxed_in": "r²SCAN", "starting_structure": "a measured one from the Crystallography Open Database", "slab": {"atoms": 15, "thickness_A": 12.7, "surface_cell": {"a": 4.25, "b": 4.25, "gamma": 90.0}}}, "ground_state": {"method": "r²SCAN", "program": "our DFT code", "energy_above_hull_meV_per_atom": 0, "magnetic_order_without_4f_moments": "ferromagnetic", "kind_of_order_is_decided_in_this_method": false}, "notes_on_the_results": {"notes": ["The remaining notes are on the crystal's structure and ground state.", "The magnetic order is undecided, since the lowest states are too close to rank with confidence. DFT often gives a metal weak moments, outside its 4f shells, that the real one lacks, so this one's may not be real. In the real crystal, ordered 4f spins can induce such weak moments, and set their order."]}, "run_times": {"this_property": ["The learned potential PET-OMat, first guess at the structure, which DFT may not use (5 atoms): 7 s on 4 vCPUs (AMD EPYC).", "The learned potential PET-OMat, screening and relaxations of candidate slabs, 3 runs (at most 96 atoms): from 24 s (1 face) to 92 s (7 faces) on 16 vCPUs, summing to 2.4 min.", "Our DFT code, r²SCAN relaxation in a fixed cell, 3 runs (spin-polarised, cell with vacuum, 5 steps): from 29 s (25 atoms, 36 k-points) to 2.5 min (40 atoms, 30 k-points) on 16 vCPUs (AMD EPYC), summing to 4.7 min.", "Our DFT code, r²SCAN relaxation in a fixed cell (50 atoms, 24 k-points, spin-polarised, cell with vacuum, 5 steps): 8 s on one H100 GPU.", "Our DFT code, r²SCAN single point, 6 runs: from 23 s (10 atoms, 1,386 k-points) to 2.1 min (50 atoms, 54 k-points, spin-polarised, cell with vacuum) on 16 vCPUs, summing to 5.2 min.", "Our DFT code, r²SCAN single point, 2 runs (5 atoms, spin-polarised): 24 s (2,704 k-points) and 32 s (2,187 k-points) on 4 vCPUs (Intel Xeon).", "Our DFT code, r²SCAN relaxation in a fixed cell, 2 runs (spin-polarised, cell with vacuum): 40 s (15 atoms, 81 k-points, 5 steps) and 72 s (20 atoms, 54 k-points, 6 steps) on 16 vCPUs (Intel Xeon).", "Our DFT code, r²SCAN single point, 2 runs (spin-polarised, cell with vacuum): 27 s (15 atoms, 169 k-points) and 65 s (20 atoms, 117 k-points) on 16 vCPUs (Intel Xeon).", "Our DFT code, r²SCAN single point (5 atoms, 2,574 k-points, spin-polarised): 1.9 min on 4 vCPUs (Intel Xeon).", "Together these used 4.4 vCPU-hours and 8 s of an H100.", "These runs were for 5 cuts of its faces together."]}}